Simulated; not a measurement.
{"material": "amorphous Ba₀.₈Ga₀.₂O₀.₈N₀.₂ on 3C-SiC", "family": "amorphous insulators on silicon, germanium and other cubic channels", "design": {"channel": "3C-SiC", "host": "Ba", "guest": "Ga", "share": 0.2, "nitrogen": 0.2}, "what": "one cell of amorphous Ba₀.₈Ga₀.₂O₀.₈N₀.₂", "formula": "Ba40Ga10N10O40", "method": "Quenched from the melt with the learned potential PET-MAD, which also gave the vibrations, and relaxed with its cell in r²SCAN (our DFT code). The gap with vibrations is from one snapshot, so its difference from the gap at rest is noisy. A gap is at Γ. It passes over one filled level for every 20 anions, and up to as many empty ones that are spread over fewer than ten atoms. The optical permittivity is from r²SCAN in VASP.", "check_against_measurements": {"summary": "This method failed its check, against internal photoemission from one group on 12 channels and photoemission from seven groups on silicon. Between channels, a change in the insulator's conduction edge over the channel's valence edge was 0.68 eV off (root mean square), where 0.5 was allowed and predicting no change gives 0.70. A change of insulator was 0.69 eV off for electrons, against 0.64, and 0.87 for holes, against 0.92. Without silica, both were about twice as far off as predicting no change. Against internal photoemission, the conduction edges of insulators other than silica lay 0.5 eV too low on silicon, on average, and 0.5 eV too high on germanium. Barriers for holes were 0.7 eV too high on average, and Al₂O₃'s and HfO₂'s on silicon 0.9 to 2.3 eV too high. Nine of the alloy channels weren't compared, SiGe among them. The channel's gap, which the barrier for electrons subtracts, is unchecked, as are the density, the permittivity and the bonds.", "properties": {}}, "caveats": ["By our own rule, a cell is partly crystallised if its cations' strongest Bragg peak is over half a perfect crystal's. Glassy ones have 0.15 to 0.4 of it, and some lie between.", "The hybrid's gaps of these glasses can miss those of real films by about 2 eV either way. Silica's is 9.9 eV against a measured 8.9 (Afanas'ev and Stesmans, 2000)."], "quench_ps": 13.8, "partly_crystallised": false, "gap_ev": {"r2scan": 1.433, "hse06": 2.122, "dielectric_dependent_pbe0": 2.851, "dielectric_dependent_pbe0_with_vibrations": 2.71}, "cations": {"Ba": {"anions_around": 4.875, "median_bond_angstrom": 2.691}, "Ga": {"anions_around": 3.7, "median_bond_angstrom": 1.88}}, "largest_force_left_ev_angstrom": 0.06, "structure_from_learned_potential": {"lattice_angstrom": [[13.134, 0.0, 0.0], [0.0, 13.134, 0.0], [0.0, 0.0, 13.134]], "sites_fractional": [["Ba", 0.9803, 0.5375, 0.9944], ["Ba", 0.6271, 0.9564, 0.272], ["Ba", 0.6524, 0.776, 0.0365], ["Ba", 0.2909, 0.6255, 0.4599], ["Ba", 0.9311, 0.3046, 0.8097], ["Ga", 0.2283, 0.4523, 0.2046], ["O", 0.1835, 0.3227, 0.2407], ["Ba", 0.512, 0.5066, 0.6569], ["O", 0.0473, 0.5148, 0.5454], ["O", 0.1933, 0.5365, 0.3185], ["O", 0.8016, 0.6153, 0.0635], ["N", 0.6717, 0.4083, 0.1606], ["O", 0.674, 0.4391, 0.5466], ["Ba", 0.8493, 0.721, 0.2403], ["Ga", 0.0348, 0.3788, 0.5873], ["O", 0.711, 0.1224, 0.1671], ["O", 0.5351, 0.2316, 0.9921], ["O", 0.8857, 0.3588, 0.5854], ["Ba", 0.239, 0.7661, 0.893], ["N", 0.2918, 0.8144, 0.084], ["Ba", 0.713, 0.0218, 0.9825], ["O", 0.9353, 0.8642, 0.3485], ["Ba", 0.8427, 0.5814, 0.5937], ["N", 0.5063, 0.9353, 0.9771], ["Ba", 0.3556, 0.8846, 0.3172], ["O", 0.1114, 0.913, 0.8779], ["Ba", 0.6777, 0.5633, 0.8606], ["Ba", 0.1391, 0.9682, 0.0729], ["O", 0.693, 0.2579, 0.4151], ["O", 0.6657, 0.6254, 0.2563], ["O", 0.5046, 0.8358, 0.1744], ["Ga", 0.487, 0.9412, 0.8364], ["O", 0.542, 0.4381, 0.8317], ["Ba", 0.4653, 0.077, 0.5067], ["N", 0.1038, 0.1843, 0.8633], ["Ba", 0.5928, 0.2434, 0.2526], ["Ba", 0.1662, 0.5597, 0.7063], ["Ba", 0.8863, 0.0176, 0.2027], ["O", 0.7636, 0.8755, 0.1515], ["O", 0.7928, 0.1571, 0.8649], ["Ba", 0.1236, 0.0943, 0.5796], ["Ga", 0.759, 0.3783, 0.649], ["O", 0.2567, 0.1242, 0.0886], ["O", 0.7696, 0.8502, 0.8875], ["Ga", 0.0671, 0.8793, 0.2955], ["Ba", 0.509, 0.2471, 0.7973], ["Ba", 0.8817, 0.208, 0.469], ["Ba", 0.9711, 0.0493, 0.8456], ["Ga", 0.69, 0.546, 0.1278], ["O", 0.6376, 0.6566, 0.6723], ["Ba", 0.7045, 0.8246, 0.7107], ["O", 0.9404, 0.3539, 0.9913], ["N", 0.2034, 0.7514, 0.6006], ["Ba", 0.4711, 0.6383, 0.2124], ["N", 0.296, 0.9751, 0.5066], ["O", 0.6763, 0.2651, 0.6492], ["O", 0.6659, 0.8965, 0.4547], ["O", 0.4829, 0.2823, 0.5311], ["Ga", 0.1904, 0.8682, 0.5036], ["Ba", 0.7609, 0.2789, 0.0334], ["Ba", 0.0411, 0.4355, 0.3481], ["Ba", 0.118, 0.2852, 0.046], ["N", 0.5615, 0.9868, 0.729], ["O", 0.5806, 0.5919, 0.0444], ["O", 0.033, 0.8111, 0.165], ["O", 0.3294, 0.5084, 0.609], ["Ba", 0.2942, 0.3323, 0.5657], ["Ba", 0.7359, 0.4655, 0.3497], ["Ba", 0.2698, 0.0675, 0.8642], ["Ba", 0.4843, 0.4187, 0.0252], ["O", 0.9086, 0.0953, 0.6098], ["O", 0.7954, 0.4546, 0.7567], ["O", 0.0701, 0.6623, 0.8612], ["Ga", 0.4198, 0.8595, 0.0616], ["N", 0.1707, 0.8052, 0.3639], ["O", 0.1249, 0.4933, 0.1119], ["O", 0.3561, 0.4834, 0.1632], ["O", 0.4455, 0.7275, 0.4042], ["O", 0.063, 0.9234, 0.5482], ["Ba", 0.0474, 0.8112, 0.7147], ["Ba", 0.8648, 0.9246, 0.5086], ["Ba", 0.7325, 0.0928, 0.7032], ["Ba", 0.1766, 0.6844, 0.1806], ["N", 0.1078, 0.3672, 0.7068], ["O", 0.9342, 0.0033, 0.0252], ["O", 0.4565, 0.0832, 0.3016], ["O", 0.8796, 0.7636, 0.6121], ["N", 0.3109, 0.2246, 0.7371], ["O", 0.8834, 0.5777, 0.3836], ["Ba", 0.2349, 0.1466, 0.2822], ["Ba", 0.447, 0.1017, 0.09], ["O", 0.3559, 0.8933, 0.8064], ["Ba", 0.6233, 0.7192, 0.4522], ["Ba", 0.9313, 0.8145, 0.984], ["Ba", 0.3869, 0.8396, 0.6277], ["Ba", 0.0261, 0.7014, 0.463], ["Ga", 0.6173, 0.304, 0.5214], ["Ga", 0.1799, 0.2642, 0.7738], ["O", 0.0678, 0.2851, 0.483], ["O", 0.088, 0.0172, 0.2626]]}, "structure_after_r2scan": {"lattice_angstrom": [[12.797, 0.162, 0.112], [0.162, 13.538, -0.198], [0.112, -0.198, 13.068]], "sites_fractional": [["Ba", 0.9812, 0.5322, 0.9868], ["Ba", 0.6204, 0.968, 0.2748], ["Ba", 0.6587, 0.7817, 0.0386], ["Ba", 0.2965, 0.6137, 0.4377], ["Ba", 0.9314, 0.2976, 0.8108], ["Ga", 0.2176, 0.4658, 0.2072], ["O", 0.1853, 0.3375, 0.2382], ["Ba", 0.5058, 0.5156, 0.6529], ["O", 0.0381, 0.5031, 0.5492], ["O", 0.1496, 0.5503, 0.3127], ["O", 0.8082, 0.6212, 0.0646], ["N", 0.6705, 0.423, 0.1577], ["O", 0.6703, 0.4363, 0.5515], ["Ba", 0.8513, 0.723, 0.2424], ["Ga", 0.0363, 0.3709, 0.5902], ["O", 0.7037, 0.1221, 0.1708], ["O", 0.5351, 0.2594, 0.9933], ["O", 0.8859, 0.3456, 0.5959], ["Ba", 0.2467, 0.7604, 0.8937], ["N", 0.2936, 0.8213, 0.0806], ["Ba", 0.7244, 0.0197, 0.9835], ["O", 0.9396, 0.8619, 0.3511], ["Ba", 0.8457, 0.5722, 0.5925], ["N", 0.5118, 0.9401, 0.9803], ["Ba", 0.3535, 0.8992, 0.3325], ["O", 0.1175, 0.9089, 0.8754], ["Ba", 0.6613, 0.5703, 0.8615], ["Ba", 0.1431, 0.9725, 0.0763], ["O", 0.7098, 0.2643, 0.416], ["O", 0.6681, 0.6368, 0.2549], ["O", 0.5054, 0.8481, 0.1788], ["Ga", 0.4936, 0.9366, 0.8393], ["O", 0.5153, 0.455, 0.8375], ["Ba", 0.4407, 0.0782, 0.5843], ["N", 0.1086, 0.1757, 0.849], ["Ba", 0.5797, 0.2401, 0.2731], ["Ba", 0.1705, 0.552, 0.6983], ["Ba", 0.8881, 0.01, 0.2069], ["O", 0.7672, 0.8764, 0.1569], ["O", 0.794, 0.1557, 0.8654], ["Ba", 0.1265, 0.0743, 0.566], ["Ga", 0.7544, 0.3766, 0.6537], ["O", 0.252, 0.132, 0.0823], ["O", 0.7774, 0.8476, 0.8889], ["Ga", 0.0756, 0.8783, 0.3012], ["Ba", 0.506, 0.2735, 0.8082], ["Ba", 0.8911, 0.2007, 0.4681], ["Ba", 0.973, 0.0448, 0.843], ["Ga", 0.6937, 0.5555, 0.1271], ["O", 0.6054, 0.6746, 0.6721], ["Ba", 0.7063, 0.8236, 0.7146], ["O", 0.9428, 0.35, 0.9926], ["N", 0.207, 0.7288, 0.5956], ["Ba", 0.473, 0.6639, 0.2166], ["N", 0.3006, 0.9517, 0.5269], ["O", 0.6635, 0.2705, 0.654], ["O", 0.673, 0.8983, 0.4479], ["O", 0.4859, 0.2758, 0.4967], ["Ga", 0.1958, 0.848, 0.5123], ["Ba", 0.7534, 0.2783, 0.0422], ["Ba", 0.022, 0.4295, 0.3525], ["Ba", 0.1289, 0.2904, 0.0351], ["N", 0.5654, 0.9898, 0.7339], ["O", 0.5817, 0.6029, 0.0445], ["O", 0.04, 0.8218, 0.165], ["O", 0.3291, 0.4964, 0.585], ["Ba", 0.2918, 0.3253, 0.5396], ["Ba", 0.7157, 0.4725, 0.3481], ["Ba", 0.2672, 0.0487, 0.8485], ["Ba", 0.481, 0.4374, 0.0484], ["O", 0.909, 0.0879, 0.6084], ["O", 0.7834, 0.4535, 0.7632], ["O", 0.071, 0.6642, 0.8632], ["Ga", 0.422, 0.8708, 0.0652], ["N", 0.1794, 0.7997, 0.3643], ["O", 0.1421, 0.495, 0.09], ["O", 0.3497, 0.5155, 0.201], ["O", 0.4491, 0.7313, 0.4106], ["O", 0.065, 0.9056, 0.5574], ["Ba", 0.0456, 0.7976, 0.716], ["Ba", 0.8665, 0.918, 0.514], ["Ba", 0.729, 0.1003, 0.7004], ["Ba", 0.1817, 0.6893, 0.1733], ["N", 0.1176, 0.3612, 0.7058], ["O", 0.9352, 0.002, 0.0257], ["O", 0.4403, 0.1016, 0.2703], ["O", 0.8749, 0.7525, 0.6091], ["N", 0.3116, 0.1932, 0.6989], ["O", 0.8695, 0.5748, 0.3906], ["Ba", 0.2398, 0.16, 0.2742], ["Ba", 0.4504, 0.1157, 0.0753], ["O", 0.3703, 0.8743, 0.8064], ["Ba", 0.6354, 0.7277, 0.4532], ["Ba", 0.9442, 0.8109, 0.9838], ["Ba", 0.4011, 0.8048, 0.625], ["Ba", 0.0308, 0.6901, 0.4526], ["Ga", 0.6192, 0.3037, 0.5196], ["Ga", 0.1846, 0.2469, 0.7539], ["O", 0.0737, 0.2833, 0.4798], ["O", 0.1001, 0.0132, 0.2791]]}, "run_times": ["r²SCAN and HSE06 on the channel's crystal in our DFT code (8 atoms): 9 s on 16 vCPUs (AMD EPYC).", "melt, quench and vibrations of the glass with PET-MAD, 6 runs (100 atoms): 781 to 1,252 s each on 4 vCPUs (Intel Xeon).", "r²SCAN relaxation of the glass in our DFT code, 5 runs (100 atoms): 362 to 1,220 s each on 16 vCPUs (AMD EPYC, Intel Xeon).", "levels of the glass in our DFT code, once with HSE06 and twice with dielectric-dependent PBE0, 5 runs (100 atoms): 340 to 682 s each on 16 vCPUs (AMD EPYC, Intel Xeon).", "r²SCAN relaxation of the glass in our DFT code, with no result: 716 s on 16 vCPUs (Intel Xeon).", "melt and quench of the insulator on the channel with PET-MAD, 10 runs (228 atoms): 716 to 1,786 s each on 16 vCPUs (AMD EPYC, Intel Xeon).", "r²SCAN relaxation of the stack in our DFT code, 10 runs (228 atoms): 194 to 569 s each on 16 vCPUs (Intel Xeon)."]}